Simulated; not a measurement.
{"formula": "K2HoErTe4", "space_group": "P2/m", "property": "effective masses", "method": {"name": "r²SCAN+rVV10 without spin–orbit coupling or phonons, as the bare bands' conductivity masses, averaged over each edge's carriers at 300 K", "program": "Our DFT code and BoltzTraP2 26.3.1", "known_error": "We have no test with 4f electrons in the core, and in our tests against HSE06 with spin–orbit coupling, r²SCAN's mean masses were 8% off for the electrons of 12 semiconductors and 13% off for the holes of nine, which were mostly too light."}, "notes": ["A carrier's mass is the harmonic mean over directions.", "The distance to the next band is the least at one k-point, among the states within 0.1 eV of the edge.", "Spin–orbit coupling on its heavy atoms can change the masses markedly.", "Real 4f levels, which are left out, can lie within the gap, and then take the place of a band edge.", "Coordinates of k are in the reciprocal axes of the conventional cell.", "The remaining notes are on the crystal's structure and ground state.", "Ho and Er are calculated as trivalent, with their 4f electrons held in the core, so those moments and levels are left out. Their PAW files are pslibrary's, regenerated with an added f projector that was set by agreement with VASP.", "The gap in r²SCAN+rVV10 is typically 20 to 30% too narrow, by our tests.", "With spin–orbit coupling a gap in r²SCAN+rVV10 is usually too narrow, so it needn't be nearer the real one than the gap without.", "The ground state's values with spin–orbit coupling are our DFT code's without it, plus the changes that VASP finds in r²SCAN, since our DFT code can't add it with our PAW files that hold 4f electrons in the core."], "caution": "The crystal's structure or ground state is in some doubt; see the notes after the results.", "values": {"electron_mass_mₑ": 0.48, "electron_masses_by_direction_mₑ": {"along b": 0.4, "at 2° from a": 0.41, "at 2° from the normal to the ab plane": 0.74}, "electron_density_of_states_mass_mₑ": 1.3, "effective_density_of_conduction_states_at_300_K_per_cm3": 3.6e+19, "conduction_bottom_at": "zone-boundary point k = (0.5, 0.5, −0.5)", "distance_to_the_next_conduction_band_eV": 0.0, "hole_mass_mₑ": 0.51, "hole_masses_by_direction_mₑ": {"along a": 0.36, "along b": 0.36, "normal to the ab plane": 2.3}, "hole_density_of_states_mass_mₑ": 0.99, "effective_density_of_valence_states_at_300_K_per_cm3": 2.5e+19, "valence_top_at": "Γ", "distance_to_the_next_valence_band_eV": 0.0}, "structure": {"cell": {"a": 7.67, "b": 4.427, "c": 8.491, "beta": 107.54}, "sites": [["K", "1a", 0, 0, 0], ["K", "1e", 0.5, 0.5, 0], ["Ho", "1f", 0, 0.5, 0.5], ["Er", "1g", 0.5, 0, 0.5], ["Te", "2m", 0.2377, 0, 0.7102], ["Te", "2n", 0.2641, 0.5, 0.2902]], "relaxed_in": "r²SCAN+rVV10", "starting_structure": "a calculated one from the Alexandria database"}, "ground_state": {"method": "r²SCAN+rVV10", "program": "our DFT code", "energy_above_hull_meV_per_atom": 0, "magnetic_order_without_4f_moments": "none"}, "notes_on_the_results": {"notes": ["The conduction band comes within 0.02 eV of its bottom at Γ too.", "Two bands meet at the valence top, to within 5 meV.", "The remaining notes are on the crystal's structure and ground state.", "The ground state's band edges weren't searched for again with spin–orbit coupling, so its gap with that may be too wide."]}, "run_times": {"this_property": ["Our DFT code, r²SCAN+rVV10 single point with band energies, 6 runs (8 atoms, 36 k-points): from 7 s (bands at 84 k-points) to 19 s (bands at 320 k-points) on 16 vCPUs, summing to 79 s.", "BoltzTraP2, band interpolation and Boltzmann transport (8 atoms, 5 bands, 654 irreducible k-points): 25 s on 4 vCPUs (AMD EPYC).", "Together these used 23 vCPU-minutes."]}}